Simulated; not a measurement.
{"formula": "BaSr2Zn2Si2", "space_group": "R-3m", "property": "relaxed structure and formation energy", "method": {"name": "r²SCAN+rVV10", "program": "dft", "known_error": "On layered crystals in our tests, it missed measured formation enthalpies by 0.08 eV per atom and volumes by 1.9% on average. Its competing phases and elements may have used any of our builds. Put on one zero, their energies agreed within 0.13 meV per atom in nine of ten, but about one magnetic run in fifty ended in another state."}, "notes": ["A learned potential took the relaxation's first steps, and DFT finished it. No distortion of lower symmetry was looked for, except any that an order of spins or orbitals brings, so the crystal may be unstable against one.", "The hull is built from a list of measured and predicted phases of these elements, in the same method. Most of those were relaxed by a learned potential and then loosely by DFT, which in a few left the potential's cell as it was.", "The states at the Fermi level are averaged over about 0.1 eV.", "Our list of phases has no other structure of this formula, so none was compared."], "caution": "Some of these results are doubtful; see the notes after them.", "values": {"formation_energy_eV_per_atom": -0.433, "energy_above_hull_meV_per_atom": 42, "cohesive_energy_eV_per_atom": 3.16, "band_gap_eV": 0.0, "states_at_fermi_level_per_eV_per_atom": 0.31, "unenhanced_sommerfeld_coefficient_mJ_per_K2_per_mol_of_atoms": 0.73, "density_g_per_cm3": 3.98, "volume_Å3_per_atom": 29.76, "magnetic_order": "ferromagnetic", "kind_of_order_is_decided_in_this_method": false, "net_moment_μB_per_formula_unit": 0.26, "dimensions_of_bonding": 2, "is_polar": false, "nearest_neighbours_Å": {"Zn–Si": 2.48, "Sr–Si": 3.28, "Ba–Zn": 3.5}, "neighbours": {"Ba": "6 Zn at 3.50 Å, 6 Si at 3.50 Å and 6 Ba at 4.30 Å", "Sr": "3 Si at 3.28 Å and 3 Zn at 3.28 Å", "Zn": "3 Si at 2.48 Å, 3 Sr at 3.28 Å and 3 Ba at 3.50 Å", "Si": "3 Zn at 2.48 Å, 3 Sr at 3.28 Å and 3 Ba at 3.50 Å"}, "lowest_mixture_of_other_formulas": [{"formula": "SrZnSi", "space_group": "P6_3/mmc", "share_of_atoms": 0.5, "formation_energy_eV_per_atom": -0.522, "structure_is_from": "the Materials Project"}, {"formula": "BaSrSi", "space_group": "Pnma", "share_of_atoms": 0.357, "formation_energy_eV_per_atom": -0.494, "structure_is_by_analogy": true}, {"formula": "BaZn5", "space_group": "Cmcm", "share_of_atoms": 0.143, "formation_energy_eV_per_atom": -0.259, "structure_is_from": "the Materials Project"}], "energy_above_that_mixture_meV_per_atom": 42}, "structure": {"cell": {"a": 4.297, "c": 39.091}, "sites": [["Ba", "3a", 0, 0, 0], ["Sr", "6c", 0, 0, 0.118], ["Zn", "6c", 0, 0, 0.3965], ["Si", "6c", 0, 0, 0.2701]], "relaxed_in": "r²SCAN+rVV10", "before_relaxation": {"source": "a calculated one from the Alexandria database", "space_group": "R-3m", "cell": {"a": 4.339, "c": 39.307}, "sites": [["Ba", "3a", 0, 0, 0], ["Sr", "6c", 0, 0, 0.1181], ["Zn", "6c", 0, 0, 0.3965], ["Si", "6c", 0, 0, 0.2696]]}}, "notes_on_the_results": {"notes": ["The strongest bonds, judged by their lengths, form layers, and the shortest contact between those is Sr–Sr at 4.54 Å.", "The formation energy is relative to bcc Ba, fcc Sr (ferromagnetic in r²SCAN+rVV10, unlike the real metal; the moments lower that metal by about 8 meV per Sr atom), hcp Zn and diamond Si.", "The magnetic order is undecided, since no order with opposed spins was tried. DFT often gives a metal weak moments that the real one lacks, so this one's may not be real."]}, "run_times": {"relaxation_and_ground_state": ["The learned potential PET-MAD, first guess at the structure, which DFT may not use (7 atoms): 10 s on 4 vCPUs (AMD EPYC).", "r²SCAN+rVV10 single point, 4 runs (7 atoms): from 7 s (169 k-points, light settings) to 16 s (169 k-points, spin-polarised, light settings) on 4 vCPUs (AMD EPYC), summing to 46 s.", "r²SCAN+rVV10 relaxation, 2 runs (7 atoms, spin-polarised): 14 s (196 k-points, 6 steps) and 15 s (432 k-points, 4 steps) on 16 vCPUs (AMD EPYC).", "r²SCAN+rVV10 single point with band energies (7 atoms, 432 k-points, bands at 111 k-points, spin-polarised): 11 s on 16 vCPUs (AMD EPYC).", "Together these used 14 vCPU-minutes."]}}